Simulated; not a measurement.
{"series": "Ions by the loss of Me from MMe2(CH2SiMe3), in the gas", "what_changes": "the central atom, M", "about": "These values are gathered from the members' own records, and the series may have further members that aren't given here. A pair of members is compared in the methods that have both. The methods disagree on it if two put it in opposite orders, each by more than any stated margin, and it's otherwise too close to tell if one is within that margin. Signs are counted likewise. A percentage is null where the mean size is within the margin. Agreement between methods doesn't show that they're right.", "quantities": [{"quantity": "the threshold at 0 K of dissociative attachment, with the electron on what is lost, in eV", "methods_and_checks": ["A threshold is the least energy that an electron has to bring for the parts at rest, with no barrier or resonance calculated, and a negative one means that the step gives out energy. Single points in PySCF, in a triple-zeta basis with diffuse functions (quadruple zeta for CCSD(T)), on ωB97X-D3(BJ) structures, with a shared spin–orbit shift and, unless the value is vertical, zero-point energy. A member may never have been made. Each ion has the lowest form that any start reached. Other isomers weren't searched for, and may lie lower. Thresholds of attachment aren't checked against measurements."], "members": [{"member": "e⁻ + BMe2(CH2SiMe3) → BMe(CH2SiMe3) + CH3⁻", "ωB97M-V": 4.43, "PBE0-D3(BJ)": 4.34, "r²SCAN-D4": 4.17, "B2GP-PLYP-D3(BJ)": 4.36, "CCSD(T)": 4.34}, {"member": "e⁻ + AlMe2(CH2SiMe3) → AlMe(CH2SiMe3) + CH3⁻", "ωB97M-V": 3.6, "PBE0-D3(BJ)": 3.47, "r²SCAN-D4": 3.4, "B2GP-PLYP-D3(BJ)": 3.5, "CCSD(T)": 3.48}, {"member": "e⁻ + GaMe2(CH2SiMe3) → GaMe(CH2SiMe3) + CH3⁻", "ωB97M-V": 3.2, "PBE0-D3(BJ)": 3.21, "r²SCAN-D4": 3.12, "B2GP-PLYP-D3(BJ)": 3.24}, {"member": "e⁻ + InMe2(CH2SiMe3) → InMe(CH2SiMe3) + CH3⁻", "ωB97M-V": 2.69, "PBE0-D3(BJ)": 2.66, "r²SCAN-D4": 2.54, "B2GP-PLYP-D3(BJ)": 2.68}], "agreement": {"margin": 0.05, "all methods": {"on_each_member's_sign": {"agree": 4, "disagree": 0}, "on_each_pair's_order": {"agree": 6, "disagree": 0}}, "PBE0-D3(BJ) against ωB97M-V": {"on_each_member's_sign": {"agree": 4, "disagree": 0}, "on_each_pair's_order": {"agree": 6, "disagree": 0}, "mean_difference": -0.06, "mean_absolute_difference_as_percent_of_the_mean_size": 1.9, "mean_absolute_difference_in_changes_between_members_as_percent_of_their_mean_size": 8.5}, "r²SCAN-D4 against ωB97M-V": {"on_each_member's_sign": {"agree": 4, "disagree": 0}, "on_each_pair's_order": {"agree": 6, "disagree": 0}, "mean_difference": -0.172, "mean_absolute_difference_as_percent_of_the_mean_size": 5.0, "mean_absolute_difference_in_changes_between_members_as_percent_of_their_mean_size": 10.5}, "B2GP-PLYP-D3(BJ) against ωB97M-V": {"on_each_member's_sign": {"agree": 4, "disagree": 0}, "on_each_pair's_order": {"agree": 6, "disagree": 0}, "mean_difference": -0.035, "mean_absolute_difference_as_percent_of_the_mean_size": 1.6, "mean_absolute_difference_in_changes_between_members_as_percent_of_their_mean_size": 8.5}, "CCSD(T) against ωB97M-V": {"on_each_member's_sign": {"agree": 2, "disagree": 0}, "on_each_pair's_order": {"agree": 1, "disagree": 0}, "mean_difference": -0.105, "mean_absolute_difference_as_percent_of_the_mean_size": 2.6, "mean_absolute_difference_in_changes_between_members_as_percent_of_their_mean_size": 3.6}}}, {"quantity": "the threshold at 0 K of dissociative ionisation, in eV", "methods_and_checks": ["A threshold is the least energy that an electron has to bring for the parts at rest, with no barrier or resonance calculated, and a negative one means that the step gives out energy. Single points in PySCF, in a triple-zeta basis with diffuse functions (quadruple zeta for CCSD(T)), on ωB97X-D3(BJ) structures, with a shared spin–orbit shift and, unless the value is vertical, zero-point energy. A member may never have been made. Each ion has the lowest form that any start reached. Other isomers weren't searched for, and may lie lower. The check that follows covers only the members that are marked as within it. On 16 measured thresholds of dissociative ionisation (of halomethanes, three hydrides and three carbonyls), ωB97M-V is off by a mean of 0.25 eV (2.1%), which passes the limit of 3% that was set beforehand, as do its trends."], "members": [{"member": "e⁻ + BMe2(CH2SiMe3) → BMe(CH2SiMe3)⁺ + CH3 + 2 e⁻", "ωB97M-V": 9.77, "PBE0-D3(BJ)": 9.75, "r²SCAN-D4": 9.57, "B2GP-PLYP-D3(BJ)": 9.72, "CCSD(T)": 9.9}, {"member": "e⁻ + AlMe2(CH2SiMe3) → AlMe(CH2SiMe3)⁺ (rearranged) + CH3 + 2 e⁻", "note": "AlMe(CH2SiMe3)⁺ has 1 new Al–Si contact at a bonding distance (2.64 Å) and 1 new Al–C contact at a bonding distance (2.20 Å). So this value isn't comparable with an intact ion's.", "ωB97M-V": 9.16, "PBE0-D3(BJ)": 9.05, "r²SCAN-D4": 8.96, "B2GP-PLYP-D3(BJ)": 9.13, "CCSD(T)": 9.27}, {"member": "e⁻ + GaMe2(CH2SiMe3) → GaMe(CH2SiMe3)⁺ + CH3 + 2 e⁻", "ωB97M-V": 8.83, "PBE0-D3(BJ)": 8.73, "r²SCAN-D4": 8.66, "B2GP-PLYP-D3(BJ)": 8.76}, {"member": "e⁻ + InMe2(CH2SiMe3) → InMe(CH2SiMe3)⁺ + CH3 + 2 e⁻", "ωB97M-V": 8.34, "PBE0-D3(BJ)": 8.18, "r²SCAN-D4": 8.07, "B2GP-PLYP-D3(BJ)": 8.21}], "agreement": {"margin": 0.05, "all methods": {"on_each_member's_sign": {"agree": 4, "disagree": 0}, "on_each_pair's_order": {"agree": 6, "disagree": 0}}, "PBE0-D3(BJ) against ωB97M-V": {"on_each_member's_sign": {"agree": 4, "disagree": 0}, "on_each_pair's_order": {"agree": 6, "disagree": 0}, "mean_difference": -0.0975, "mean_absolute_difference_as_percent_of_the_mean_size": 1.1, "mean_absolute_difference_in_changes_between_members_as_percent_of_their_mean_size": 9.3}, "r²SCAN-D4 against ωB97M-V": {"on_each_member's_sign": {"agree": 4, "disagree": 0}, "on_each_pair's_order": {"agree": 6, "disagree": 0}, "mean_difference": -0.21, "mean_absolute_difference_as_percent_of_the_mean_size": 2.3, "mean_absolute_difference_in_changes_between_members_as_percent_of_their_mean_size": 6.5}, "B2GP-PLYP-D3(BJ) against ωB97M-V": {"on_each_member's_sign": {"agree": 4, "disagree": 0}, "on_each_pair's_order": {"agree": 6, "disagree": 0}, "mean_difference": -0.07, "mean_absolute_difference_as_percent_of_the_mean_size": 0.8, "mean_absolute_difference_in_changes_between_members_as_percent_of_their_mean_size": 6.9}, "CCSD(T) against ωB97M-V": {"on_each_member's_sign": {"agree": 2, "disagree": 0}, "on_each_pair's_order": {"agree": 1, "disagree": 0}, "mean_difference": 0.12, "mean_absolute_difference_as_percent_of_the_mean_size": 1.3, "mean_absolute_difference_in_changes_between_members_as_percent_of_their_mean_size": 3.3}}}, {"quantity": "the threshold at 0 K of dissociative attachment, with the electron on what remains, in eV", "methods_and_checks": ["A threshold is the least energy that an electron has to bring for the parts at rest, with no barrier or resonance calculated, and a negative one means that the step gives out energy. Single points in PySCF, in a triple-zeta basis with diffuse functions (quadruple zeta for CCSD(T)), on ωB97X-D3(BJ) structures, with a shared spin–orbit shift and, unless the value is vertical, zero-point energy. A member may never have been made. Each ion has the lowest form that any start reached. Other isomers weren't searched for, and may lie lower. Thresholds of attachment aren't checked against measurements."], "members": [{"member": "e⁻ + BMe2(CH2SiMe3) → BMe(CH2SiMe3)⁻ + CH3", "ωB97M-V": 4.34, "PBE0-D3(BJ)": 4.32, "r²SCAN-D4": 4.12, "B2GP-PLYP-D3(BJ)": 4.3, "CCSD(T)": 4.17}, {"member": "e⁻ + AlMe2(CH2SiMe3) → AlMe(CH2SiMe3)⁻ + CH3", "ωB97M-V": 2.57, "PBE0-D3(BJ)": 2.48, "r²SCAN-D4": 2.4, "B2GP-PLYP-D3(BJ)": 2.5, "CCSD(T)": 2.39}, {"member": "e⁻ + GaMe2(CH2SiMe3) → GaMe(CH2SiMe3)⁻ + CH3", "ωB97M-V": 2.06, "PBE0-D3(BJ)": 2.06, "r²SCAN-D4": 1.9, "B2GP-PLYP-D3(BJ)": 2.06}, {"member": "e⁻ + InMe2(CH2SiMe3) → InMe(CH2SiMe3)⁻ + CH3", "ωB97M-V": 1.28, "PBE0-D3(BJ)": 1.22, "r²SCAN-D4": 1.02, "B2GP-PLYP-D3(BJ)": 1.17}], "agreement": {"margin": 0.05, "all methods": {"on_each_member's_sign": {"agree": 4, "disagree": 0}, "on_each_pair's_order": {"agree": 6, "disagree": 0}}, "PBE0-D3(BJ) against ωB97M-V": {"on_each_member's_sign": {"agree": 4, "disagree": 0}, "on_each_pair's_order": {"agree": 6, "disagree": 0}, "mean_difference": -0.0425, "mean_absolute_difference_as_percent_of_the_mean_size": 1.7, "mean_absolute_difference_in_changes_between_members_as_percent_of_their_mean_size": 3.2}, "r²SCAN-D4 against ωB97M-V": {"on_each_member's_sign": {"agree": 4, "disagree": 0}, "on_each_pair's_order": {"agree": 6, "disagree": 0}, "mean_difference": -0.202, "mean_absolute_difference_as_percent_of_the_mean_size": 7.9, "mean_absolute_difference_in_changes_between_members_as_percent_of_their_mean_size": 3.6}, "B2GP-PLYP-D3(BJ) against ωB97M-V": {"on_each_member's_sign": {"agree": 4, "disagree": 0}, "on_each_pair's_order": {"agree": 6, "disagree": 0}, "mean_difference": -0.055, "mean_absolute_difference_as_percent_of_the_mean_size": 2.1, "mean_absolute_difference_in_changes_between_members_as_percent_of_their_mean_size": 3.7}, "CCSD(T) against ωB97M-V": {"on_each_member's_sign": {"agree": 2, "disagree": 0}, "on_each_pair's_order": {"agree": 1, "disagree": 0}, "mean_difference": -0.175, "mean_absolute_difference_as_percent_of_the_mean_size": 5.1, "mean_absolute_difference_in_changes_between_members_as_percent_of_their_mean_size": 0.6}}}]}